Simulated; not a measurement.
{"formula": "Sc3IrGa3Ge2", "space_group": "P-62m", "property": "orbital make-up of the electronic states", "method": {"name": "r²SCAN, with Löwdin's projections of the states", "program": "our DFT code", "known_error": "In our tests on 61 crystals, our DFT code and VASP agreed within 0.05 eV on a centre and 1 point on a share nine times in ten, but another choice of orbitals often changes a share by 10 to 60% of itself, and typically moves a centre by 0.1 eV, or by 0.3 for an early metal's d and 0.7 for a metal's p."}, "notes": ["Our DFT code projects the states on free atoms' orbitals, made orthogonal by Löwdin's method, and our own script averages over energy, so counts and shares are approximate.", "A shell's centre is the mean energy of the middle 80% of its filled states, over all its element's atoms, and its marks are the means around their 10% and 90% points. Its count includes its share of the bonds, so a formally empty shell has one too.", "Energies are from the Fermi level, and states are counted down to −12 eV, or −17 for Sc 3d, Ga 4s, Ga 4p, Ge 4s and Ge 4p. A shell may have gaps between its marks, so its centre is a mean and needn't be a level. Weight in a distant band can pull a mark far out, and the centre too.", "Densities of states are of both spins, and are converged to about 5%, except beside narrow peaks and in dips. Those at the Fermi level are averaged over about 0.1 eV, so beside a steep edge they take in its tail.", "The rest of the states lies in shells that aren't named, such as most elements' outer s, or in no orbital, as between the atoms. Most metals' empty p shells aren't projected on, so their neighbours' counts and shares take in part of that weight.", "The d shell of Sc is wide enough to take in part of the neighbours' states, so its weight in the filled states and at the Fermi level can be too high.", "These states are calculated without spin–orbit coupling, which would split Ir 5d."], "structure": {"cell": {"a": 6.672, "c": 4.049}, "sites": [["Sc", "3f", 0.4116, 0, 0], ["Ir", "1a", 0, 0, 0], ["Ga", "3g", 0.7598, 0, 0.5], ["Ge", "2d", "1/3", "2/3", 0.5]], "relaxed_in": "r²SCAN", "starting_structure": "a calculated one from the Alexandria database"}, "values": {"filled_shells": {"Sc 3d": {"electrons_per_atom": 1.9, "centre_eV": -2.55, "lower_mark_eV": -6.8, "upper_mark_eV": -0.5}, "Ir 5d": {"electrons_per_atom": 8.0, "centre_eV": -3.42, "lower_mark_eV": -5.3, "upper_mark_eV": -2.0}, "Ga 4s": {"electrons_per_atom": 1.1, "centre_eV": -7.67, "lower_mark_eV": -11.0, "upper_mark_eV": -3.0}, "Ga 4p": {"electrons_per_atom": 2.3, "centre_eV": -4.36, "lower_mark_eV": -9.5, "upper_mark_eV": -1.3}, "Ge 4s": {"electrons_per_atom": 1.3, "centre_eV": -9.55, "lower_mark_eV": -11.4, "upper_mark_eV": -5.0}, "Ge 4p": {"electrons_per_atom": 3.2, "centre_eV": -3.6, "lower_mark_eV": -7.3, "upper_mark_eV": -1.7}}, "states_at_the_fermi_level_per_eV_per_atom": 0.24, "mean_states_per_eV_per_atom_in_ranges_from_the_fermi_level": {"−1.5 to 0 eV": 0.28, "−0.3 to 0 eV": 0.21, "0 to 0.3 eV": 0.3, "0 to 1.5 eV": 0.63}, "shares_at_the_fermi_level_percent": {"Sc 3d": 66, "Ga 4p": 15, "Ir 5d": 7, "Ge 4p": 5, "Ga 4s": 1, "Ge 4s": 1, "the rest": 5}, "states_at_the_fermi_level_per_eV_per_atom_of_its_element": {"Sc 3d": 0.48, "Ir 5d": 0.15, "Ga 4s": 0.011, "Ga 4p": 0.11, "Ge 4s": 0.01, "Ge 4p": 0.059}}, "ground_state": {"method": "r²SCAN", "program": "our DFT code", "energy_above_hull_meV_per_atom": 0, "magnetic_order": "none"}, "notes_on_the_results": {"notes": ["Within 1.5 eV of the Fermi level the density of states, per eV and atom and averaged over about 0.1 eV, is highest (1.06) at +0.90 eV. Within 1.5 eV of the Fermi level it is lowest (0.15) at −0.70 eV."]}, "run_times": {"this_property": ["Our DFT code, r²SCAN single point with density of states (9 atoms, 324 k-points, 2,304-point k-mesh for the density of states): 17 s on 16 vCPUs (AMD EPYC)."]}}